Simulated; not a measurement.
{"formula": "BaAl2Sb2", "space_group": "R-3m", "property": "plasma frequency and Fermi velocity", "method": {"name": "r²SCAN+rVV10", "program": "The DFT code and BoltzTraP2 26.3.1", "known_error": "In our tests on 28 metals, its plasma frequencies missed the measured ones by 13% in the median and were mostly too high, most of all in the magnets Fe and FeSn, at 1.7 and 2.6 times the measured."}, "notes": ["BoltzTraP2 interpolated the bands from 438 irreducible k-points. The sums over the Fermi surface are at 300 K, without spin–orbit coupling. The plasma frequency is Drude's, unscreened. All electrons are taken to have one mean free path λ, which isn't calculated. Correlations that make electrons heavier are left out."], "caution": "Some of these results are doubtful; see the notes after them.", "values": {"plasma_frequency_eV": 0.46, "rms_fermi_velocity_1e5_m_per_s": 3.08, "resistivity_times_mean_free_path_1e-16_ohm_m2": 798, "lowest_plasma_frequency_eV": 0.44, "highest_plasma_frequency_eV": 0.5, "resistivity_times_mean_free_path_along_best_axis_1e-16_ohm_m2": 772, "resistivity_times_mean_free_path_along_worst_axis_1e-16_ohm_m2": 857}, "structure": {"cell": {"a": 4.427, "c": 27.811}, "sites": [["Ba", "3a", 0, 0, 0], ["Al", "6c", 0, 0, 0.4543], ["Sb", "6c", 0, 0, 0.2485]], "relaxed_in": "r²SCAN+rVV10", "starting_structure": "a calculated one from the Alexandria database"}, "ground_state": {"method": "r²SCAN+rVV10", "program": "dft", "energy_above_hull_meV_per_atom": 52, "magnetic_order": "none"}, "notes_on_the_results": {"notes": ["The plasma frequency is 0.44 eV in the ab plane and 0.50 along c, with a root mean square of 0.46. On their own k-mesh, these sums have 0.027 states per eV and atom at the Fermi level.", "The resistivity times λ is 772 × 10⁻¹⁶ Ω m² in the ab plane and 857 along c, with a harmonic mean of 798.", "In this method it has few carriers, whose number rests on a slight overlap of the bands, so these figures are only rough.", "The remaining notes are on the crystal's structure and ground state.", "The ground state's bands, in r²SCAN+rVV10, touch or overlap only slightly, and that functional can close a real gap."]}, "run_times": {"this_property": ["r²SCAN+rVV10 single point with band energies, 2 runs (5 atoms, 338 k-points): 10 s (bands at 66 k-points) and 14 s (bands at 144 k-points) on 4 vCPUs (AMD EPYC).", "r²SCAN+rVV10 single point with band energies, 3 runs (5 atoms, 338 k-points): from 7 s (bands at 438 k-points) to 10 s (bands at 320 k-points) on 16 vCPUs (AMD EPYC), summing to 27 s.", "BoltzTraP2, band interpolation and Boltzmann transport, 3 runs (5 atoms, 2 bands): from 3 s (66 irreducible k-points) to 3 s (438 irreducible k-points) on 4 vCPUs (AMD EPYC), summing to 9 s.", "Together these used 9.4 vCPU-minutes."]}}